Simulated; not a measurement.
{"formula": "Ba5Ga2Al3Ge", "space_group": "P-6m2", "property": "orbital make-up of the electronic states", "method": {"name": "r²SCAN, with Löwdin's projections of the states", "program": "our DFT code", "known_error": "In our tests on 61 crystals, our DFT code and VASP agreed within 0.05 eV on a centre and 1 point on a share nine times in ten, but another choice of orbitals often changes a share by 10 to 60% of itself, and typically moves a centre by 0.1 eV, or by 0.3 for an early metal's d and 0.7 for a metal's p."}, "notes": ["Our DFT code projects the states on free atoms' orbitals, made orthogonal by Löwdin's method, and our own script averages over energy, so counts and shares are approximate.", "A shell's centre is the mean energy of the middle 80% of its filled states, over all its element's atoms, and its marks are the means around their 10% and 90% points. Its count includes its share of the bonds, so a formally empty shell has one too.", "Energies are from the Fermi level, and states are counted down to −17 eV. A shell may have gaps between its marks, so its centre is a mean and needn't be a level. Weight in a distant band can pull a mark far out, and the centre too.", "Densities of states are of both spins, and are converged to about 5%, except beside narrow peaks and in dips. Those at the Fermi level are averaged over about 0.1 eV, so beside a steep edge they take in its tail.", "The rest of the states lies in shells that aren't named, such as most elements' outer s, or in no orbital, as between the atoms. Most metals' empty p shells aren't projected on, so their neighbours' counts and shares take in part of that weight.", "The empty d shell of Ba is projected on for the shares, and not for the counts.", "The d shell of Ba is wide enough to take in part of the neighbours' states, so its weight at the Fermi level can be too high.", "These states are calculated without spin–orbit coupling, which would split Ba 5p."], "structure": {"cell": {"a": 5.911, "c": 11.076}, "sites": [["Ba", "1a", 0, 0, 0], ["Ba", "2h", "1/3", "2/3", 0.3196], ["Ba", "2i", "2/3", "1/3", 0.1985], ["Ga", "2g", 0, 0, 0.3205], ["Al", "3k", 0.8262, 0.1738, 0.5], ["Ge", "1c", "1/3", "2/3", 0]], "relaxed_in": "r²SCAN", "starting_structure": "a calculated one from the Open Quantum Materials Database"}, "values": {"filled_shells": {"Ba 5p": {"electrons_per_atom": 5.9, "centre_eV": -13.99, "lower_mark_eV": -14.7, "upper_mark_eV": -13.5}, "Ga 4s": {"electrons_per_atom": 1.4, "centre_eV": -5.63, "lower_mark_eV": -8.2, "upper_mark_eV": -2.5}, "Ga 4p": {"electrons_per_atom": 2.9, "centre_eV": -1.75, "lower_mark_eV": -6.2, "upper_mark_eV": -0.3}, "Al 3p": {"electrons_per_atom": 2.5, "centre_eV": -2.55, "lower_mark_eV": -7.6, "upper_mark_eV": -0.5}, "Ge 4s": {"electrons_per_atom": 1.7, "centre_eV": -6.96, "lower_mark_eV": -7.1, "upper_mark_eV": -6.9}, "Ge 4p": {"electrons_per_atom": 4.2, "centre_eV": -0.76, "lower_mark_eV": -1.4, "upper_mark_eV": -0.3}}, "states_at_the_fermi_level_per_eV_per_atom": 0.24, "mean_states_per_eV_per_atom_in_ranges_from_the_fermi_level": {"−1.5 to 0 eV": 0.8, "−0.3 to 0 eV": 0.59, "0 to 0.3 eV": 0.21, "0 to 1.5 eV": 0.46}, "shares_at_the_fermi_level_percent": {"Ba 5d": 35, "Al 3p": 21, "Ga 4p": 21, "Ge 4p": 14, "Ga 4s": 1, "the rest": 7}, "states_at_the_fermi_level_per_eV_per_atom_of_its_element": {"Ba 5d": 0.19, "Ga 4s": 0.018, "Ga 4p": 0.28, "Al 3p": 0.19, "Ge 4s": 0.002, "Ge 4p": 0.38}}, "ground_state": {"method": "r²SCAN", "program": "our DFT code", "energy_above_hull_meV_per_atom": 0, "magnetic_order": "none"}, "notes_on_the_results": {"notes": ["Within 1.5 eV of the Fermi level the density of states, per eV and atom and averaged over about 0.1 eV, is highest (1.05) at −1.05 eV. It stays above half of that from −1.43 to −0.12 eV. Within 1.5 eV of the Fermi level it is lowest (0.14) at +0.45 eV."]}, "run_times": {"this_property": ["Our DFT code, r²SCAN single point with density of states, 2 runs (11 atoms, 196 k-points, 1,014-point k-mesh for the density of states): 31 to 40 s each on 16 vCPUs (AMD EPYC).", "Of these, the runs added for the analysis of the shells (methods run: r²SCAN) used 11 vCPU-minutes.", "Of these, the runs added for the analysis of the Fermi level (methods run: r²SCAN) used 8.3 vCPU-minutes.", "A calculation may also rest on runs that weren't added for it."]}}